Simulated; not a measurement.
{"series": "Selective deposition: Ru(acac)₃ [tris(acetylacetonato)ruthenium] on a layer of each inhibitor on amorphous Si₃N₄ with 4.3 NH₂ and 4.3 NH per nm²", "what_changes": "the inhibitor", "about": "These values are gathered from the members' own records, and the series may have further members that aren't given here. A pair of members is compared in the methods that have both. The methods disagree on it if two put it in opposite orders, each by more than any stated margin, and it's otherwise too close to tell if one is within that margin. Signs are counted likewise. A percentage is null where the mean size is within the margin. Agreement between methods doesn't show that they're right.", "quantities": [{"quantity": "the whole precursor's adsorption energy on the full layer, in eV", "methods_and_checks": ["Plane-wave PAW DFT on slabs in the DFT code. Learned potentials proposed the structures, r²SCAN+rVV10 converged them, and any other method is a single point on those. Energies have no zero-point terms. Each member has the fastest of its searched reactions, by transition-state theory at 250 °C and 10 Pa, so the sort can change along the series. A product can fall back until its by-product leaves, or until a further step uses it up, which is assumed to take a second. An H atom that splits off an arriving molecule on a metal is assumed not to return. The layer is one packing in a small periodic cell, on an ideal slab, and a missing molecule repeats in every cell. A real layer has a range of gaps, and boundaries and dirt, and can spread aside to make room. A co-reactant can also change it, as by hydrolysing a silane's remaining ligands. So these numbers don't say whether a real film grows. No barrier in a layer has been checked against a measurement. Forty cases on layers were searched again, from another seed and with twice the effort. In r²SCAN+rVV10, 76 bound states moved by 0.06 eV on average (5% of the binding), and three were lower by 0.2 to 0.9 eV. 126 reactions' tops moved by 0.15 eV (13% of their mean distance from the gas's level): 12 were lower by 0.2 to 1.3 eV, and 14 higher by 0.2 to 1.0. So the fastest rate at 250 °C moved over a hundredfold on 17 of 75 faces. Both searches share their potentials and their rules for sites, and can miss the same path. These are calculated steps on ideal slabs, and no forecast of whether or where a film grows, even where the methods agree. A rule that we built on such steps called 22 of 50 published cases of selective deposition rightly (44%), where always saying “no selectivity” gets 25."], "members": [{"member": "AcOH [acetic acid]", "r²SCAN+rVV10": -0.97, "rev-vdW-DF2": -0.88, "optB88-vdW": -1.3, "HSE06-D3(BJ)": -1.04}]}, {"quantity": "the energy of the fastest reaction's top on the full layer, from the reactants, in eV", "methods_and_checks": ["Plane-wave PAW DFT on slabs in the DFT code. Learned potentials proposed the structures, r²SCAN+rVV10 converged them, and any other method is a single point on those. Energies have no zero-point terms. Each member has the fastest of its searched reactions, by transition-state theory at 250 °C and 10 Pa, so the sort can change along the series. A product can fall back until its by-product leaves, or until a further step uses it up, which is assumed to take a second. An H atom that splits off an arriving molecule on a metal is assumed not to return. The layer is one packing in a small periodic cell, on an ideal slab, and a missing molecule repeats in every cell. A real layer has a range of gaps, and boundaries and dirt, and can spread aside to make room. A co-reactant can also change it, as by hydrolysing a silane's remaining ligands. So these numbers don't say whether a real film grows. No barrier in a layer has been checked against a measurement. Forty cases on layers were searched again, from another seed and with twice the effort. In r²SCAN+rVV10, 76 bound states moved by 0.06 eV on average (5% of the binding), and three were lower by 0.2 to 0.9 eV. 126 reactions' tops moved by 0.15 eV (13% of their mean distance from the gas's level): 12 were lower by 0.2 to 1.3 eV, and 14 higher by 0.2 to 1.0. So the fastest rate at 250 °C moved over a hundredfold on 17 of 75 faces. Both searches share their potentials and their rules for sites, and can miss the same path. These are calculated steps on ideal slabs, and no forecast of whether or where a film grows, even where the methods agree. A rule that we built on such steps called 22 of 50 published cases of selective deposition rightly (44%), where always saying “no selectivity” gets 25."], "members": [{"member": "AcOH [acetic acid]", "note": "N–H* + Ru(acac)₃ → N–Ru(acac)₂* + Hacac. Its top is a constrained structure, and no saddle.", "r²SCAN+rVV10": 2.83, "rev-vdW-DF2": 3.23, "optB88-vdW": 2.56, "HSE06-D3(BJ)": 3.24}]}, {"quantity": "the whole precursor's adsorption energy on the layer with one molecule missing, in eV", "methods_and_checks": ["Plane-wave PAW DFT on slabs in the DFT code. Learned potentials proposed the structures, r²SCAN+rVV10 converged them, and any other method is a single point on those. Energies have no zero-point terms. Each member has the fastest of its searched reactions, by transition-state theory at 250 °C and 10 Pa, so the sort can change along the series. A product can fall back until its by-product leaves, or until a further step uses it up, which is assumed to take a second. An H atom that splits off an arriving molecule on a metal is assumed not to return. The layer is one packing in a small periodic cell, on an ideal slab, and a missing molecule repeats in every cell. A real layer has a range of gaps, and boundaries and dirt, and can spread aside to make room. A co-reactant can also change it, as by hydrolysing a silane's remaining ligands. So these numbers don't say whether a real film grows. No barrier in a layer has been checked against a measurement. Forty cases on layers were searched again, from another seed and with twice the effort. In r²SCAN+rVV10, 76 bound states moved by 0.06 eV on average (5% of the binding), and three were lower by 0.2 to 0.9 eV. 126 reactions' tops moved by 0.15 eV (13% of their mean distance from the gas's level): 12 were lower by 0.2 to 1.3 eV, and 14 higher by 0.2 to 1.0. So the fastest rate at 250 °C moved over a hundredfold on 17 of 75 faces. Both searches share their potentials and their rules for sites, and can miss the same path. These are calculated steps on ideal slabs, and no forecast of whether or where a film grows, even where the methods agree. A rule that we built on such steps called 22 of 50 published cases of selective deposition rightly (44%), where always saying “no selectivity” gets 25."], "members": [{"member": "AcOH [acetic acid]", "r²SCAN+rVV10": -1.18, "rev-vdW-DF2": -1.06, "optB88-vdW": -1.55, "HSE06-D3(BJ)": -1.22}]}, {"quantity": "the energy of the fastest reaction's top on the layer with one molecule missing, from the reactants, in eV", "methods_and_checks": ["Plane-wave PAW DFT on slabs in the DFT code. Learned potentials proposed the structures, r²SCAN+rVV10 converged them, and any other method is a single point on those. Energies have no zero-point terms. Each member has the fastest of its searched reactions, by transition-state theory at 250 °C and 10 Pa, so the sort can change along the series. A product can fall back until its by-product leaves, or until a further step uses it up, which is assumed to take a second. An H atom that splits off an arriving molecule on a metal is assumed not to return. The layer is one packing in a small periodic cell, on an ideal slab, and a missing molecule repeats in every cell. A real layer has a range of gaps, and boundaries and dirt, and can spread aside to make room. A co-reactant can also change it, as by hydrolysing a silane's remaining ligands. So these numbers don't say whether a real film grows. No barrier in a layer has been checked against a measurement. Forty cases on layers were searched again, from another seed and with twice the effort. In r²SCAN+rVV10, 76 bound states moved by 0.06 eV on average (5% of the binding), and three were lower by 0.2 to 0.9 eV. 126 reactions' tops moved by 0.15 eV (13% of their mean distance from the gas's level): 12 were lower by 0.2 to 1.3 eV, and 14 higher by 0.2 to 1.0. So the fastest rate at 250 °C moved over a hundredfold on 17 of 75 faces. Both searches share their potentials and their rules for sites, and can miss the same path. These are calculated steps on ideal slabs, and no forecast of whether or where a film grows, even where the methods agree. A rule that we built on such steps called 22 of 50 published cases of selective deposition rightly (44%), where always saying “no selectivity” gets 25."], "members": [{"member": "AcOH [acetic acid]", "note": "N–H* + Ru(acac)₃ → N–Ru(acac)₂* + Hacac. Its top is a constrained structure, and no saddle.", "r²SCAN+rVV10": 1.45, "rev-vdW-DF2": 1.74, "optB88-vdW": 1.13, "HSE06-D3(BJ)": 1.63}]}]}